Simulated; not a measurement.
{"formula": "LiNbF6", "space_group": "R-3", "property": "surface energy and band edges", "of": {"face": "(1 0 -1 4)", "termination": "half a plane of F, with half a plane of F at 0.55 Å and LiNbF2 at 1.60 Å beneath it as cut"}, "method": {"name": "r²SCAN on a slab, with HSE06 for the band edges that are marked so", "program": "dft", "known_error": "In our tests on ten faces, ionisation energies were on average 0.4 eV off in HSE06 and 0.8 in r²SCAN, and up to 1.1 and 1.7 too low (MgO), and seven faces' affinities 0.3 and 0.4 eV off on average, and up to 0.9 and 1.2; the surface energy is untested."}, "notes": ["The band edges are the crystal's own, and leave out the face's states in the gap.", "The cut isn't flat, but goes round some atoms.", "The cut breaks 10.2 Li–F (2.01 Å) bonds per nm², for the two new faces together.", "The slab is bare and stoichiometric. A learned potential (PET-OMat) chose its cut and starting positions, from which r²SCAN relaxed it, with its middle held. A reconstruction may have been missed.", "The remaining notes are on the crystal's structure and ground state.", "The gap of a halide in r²SCAN is typically 25 to 35% too narrow, by our tests."], "caution": "Some of these results are doubtful; see the notes after them.", "structure": {"cell": {"a": 5.203, "c": 13.611}, "sites": [["Li", "3a", 0, 0, 0], ["Nb", "3b", 0, 0, 0.5], ["F", "18f", 0.0091, 0.4027, 0.2475]], "relaxed_in": "r²SCAN", "starting_structure": "a calculated one from the Materials Project", "slab": {"atoms": 48, "thickness_A": 16.3, "surface_cell": {"a": 5.2, "b": 7.53, "gamma": 90.0}}}, "values": {"surface_energy_J_per_m2": 0.24, "ionisation_energy_eV": 10.84, "electron_affinity_eV": 4.7, "ionisation_energy_hse06_eV": 12.0, "electron_affinity_hse06_eV": 4.39, "gap_at_face_eV": 5.47, "filled_surface_states_above_valence_top_eV": 0.52, "empty_surface_states_below_conduction_bottom_eV": 0.14, "tensile_surface_stress_averaged_over_directions_N_per_m": 0.1, "outer_atoms_move_out_from_slab_middle_A": {"F": 0.11}}, "ground_state": {"method": "r²SCAN", "program": "dft", "energy_above_hull_meV_per_atom": 0, "magnetic_order": "none"}, "notes_on_the_results": {"notes": ["The gap is wider than any in our tests, so the band edges may be off by more than in those."]}, "run_times": {"this_property": ["The learned potential PET-OMat, first guess at the structure, which DFT may not use (8 atoms): 12 s on 4 vCPUs (AMD EPYC).", "The learned potential PET-OMat, screening and relaxations of candidate slabs, 3 runs (at most 128 atoms): from 1.7 min (1 face) to 7.7 min (14 faces) on 16 vCPUs, summing to 13 min.", "r²SCAN relaxation in a fixed cell, 6 runs (cell with vacuum): from 13 s (24 atoms, 12 k-points, 6 steps) to 53 s (56 atoms, 6 k-points, 6 steps) on 16 vCPUs (Intel Xeon), summing to 3.5 min.", "r²SCAN single point, 6 runs: from 7 s (8 atoms, 108 k-points) to 38 s (24 atoms, 16 k-points, cell with vacuum) on 4 vCPUs (Intel Xeon), summing to 2.0 min.", "r²SCAN single point, 6 runs (cell with vacuum): from 11 s (40 atoms, 16 k-points) to 36 s (48 atoms, 12 k-points) on 16 vCPUs, summing to 1.9 min.", "r²SCAN single point with band energies, 3 runs (cell with vacuum): from 43 s (40 atoms, 16 k-points, bands at 38 k-points) to 52 s (80 atoms, 9 k-points, bands at 17 k-points) on 16 vCPUs (Intel Xeon), summing to 2.4 min.", "r²SCAN single point with band energies (8 atoms, 4×4×4 k-mesh, bands at 1 k-point): 10 s on 4 vCPUs (Intel Xeon).", "HSE06 single point with band energies (8 atoms, 4×4×4 k-mesh, bands at 1 k-point): 10 s on 16 vCPUs (AMD EPYC).", "HSE06 single point, 3 runs (cell with vacuum): from 32 s (24 atoms, 9 k-points) to 71 s (56 atoms, 4 k-points) on 16 vCPUs (Intel Xeon), summing to 2.5 min.", "Together these used 6.4 vCPU-hours.", "These runs were for 3 cuts of its faces together."]}}